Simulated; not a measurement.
{"material": "amorphous SiO₂/largely crystalline HfO₂ with an oxide layer of 75% Ca and 25% V", "family": "dipole layers between amorphous silica and largely crystalline hafnia", "design": {"dopant": "Ca", "codopant": "V", "share": 25}, "added_cations_1e14_per_cm2": {"Ca": 5.44, "V": 1.81}, "method": "Learned potentials made this structure. NEP89 quenched the two films, and PET-MAD relaxed them, and then, with every mass set to 25 u, melted the middle of the stack at 5000 K, held it at 3200 K for 4.5 ps, cooled it to 1400 K in 9 ps and then to 100 K, and relaxed it. r²SCAN at 500 eV (PAW, Γ point, dipole correction) then relaxed it for up to 12 steps, towards 0.12 eV/Å. Atoms tagged 0 stayed where the potentials put them, and those tagged 2 moved as one body. The undoped stacks' and crystalline oxides' values were calculated beforehand in the DFT code, with the same PAW files. A threshold shift is the vacuum step of a blank, which is the same stack with a layer of HfO₂, less this stack's.", "check_against_measurements": "This method missed its check: for six elements, differences between mean shifts were 0.32 V off, where 0.25 was allowed and predicting no change gives 0.44. That supports a large change's direction, and not its size. The other quantities are unchecked. No measured shift was compared for Ca. No measured shift was compared for V.", "limits": "There is no silicon channel, gate metal or fixed charge, and the layer was put at the interface by hand. The potentials have no explicit long-range electrostatics. PET-MAD's energies favour large dipoles more than r²SCAN's do, so it probably exaggerates differences between layers. The slab's free faces can set its gap. The melt's height is fixed by an assumed volume for each oxide, which the added thickness mostly repeats.", "note": "This is one small glass. Its step scatters from glass to glass by 0.6 to 1.2 V, depending on the layer, so only the mean of many is a prediction. A state's shares are as the DFT code divides it among the atoms, and another division would give other shares.", "zero_of_the_shifts": "The blank only adds HfO₂ to HfO₂, which should shift nothing, yet its vacuum step lies 0.26 ± 0.05 V from that of the stack with no layer, for an unknown cause. So the zero of these shifts is unsure by about that much, and those from the blank were mostly more negative than the measured ones.", "threshold_shift_of_all_cells_V": {"mean": -0.585, "standard_error": 0.078, "cells": 127, "mean_from_the_stack_with_no_layer": -0.326}, "r2SCAN": {"vacuum_step_hafnia_less_silica_eV": -0.28, "slab_gap_eV": 1.926, "highest_filled_state_shares": {"O": 0.96, "Si": 0.0, "Hf": 0.04, "Ca": 0.0, "V": 0.0}, "lowest_empty_state_shares": {"O": 0.21, "Si": 0.01, "Hf": 0.01, "Ca": 0.01, "V": 0.77}, "threshold_shift_V": -0.688, "largest_force_left_eV_per_angstrom": 0.116, "dopants": {"Ca": {"effective_coordination_number": 4.78, "oxygen_bond_angstrom": 2.333, "share_of_its_oxygens_on_Si": 0.48, "share_of_its_oxygens_on_Hf": 0.48}, "V": {"effective_coordination_number": 3.99, "oxygen_bond_angstrom": 1.745, "share_of_its_oxygens_on_Si": 0.12, "share_of_its_oxygens_on_Hf": 0.5}}, "Si_O_Si_bridges": 43, "oxygens_on_one_Si": 10, "O_O_bonds": 0}, "structure_from_the_learned_potentials": {"cell_angstrom": [10.5, 10.5, 29.0], "elements": "O O O Si O O Si O O Si Si Si O O Si Si O Si O Si O Si Si Si O O Si O Si O O O Si Si O O Si O O Si O O Si O O O O O O O O O O Si O Si Si O O Si O O O O O O O O Si O O O O Hf Hf O O O O O O O O Hf Hf O O Hf O O O Hf O O O O Hf Hf O O O O Hf O Hf O O O Hf O Hf Hf O O O O O Hf Hf Hf O O O Hf Hf O O Hf O Hf O O O Hf O Hf O O O O Hf O Hf O O Ca Ca O O Ca Ca O O Ca V O V O O O Ca O O", "tags": "0110111100111100010000100000110111010111101111010000110011100111100010102121122122212112121111111122221112222122121112211221221112222211211222111111111111111111111", "positions_angstrom": [[9.99, 1.163, 5.303], [6.415, 1.581, 10.494], [3.815, 8.458, 13.28], [6.334, 0.602, 7.093], [10.062, 8.47, 9.337], [7.572, 5.33, 12.285], [8.576, 4.135, 11.75], [10.204, 9.13, 12.024], [8.33, 4.993, 7.796], [7.31, 4.896, 9.06], [1.118, 2.901, 8.716], [4.449, 8.958, 9.689], [8.332, 10.197, 10.657], [0.508, 3.716, 9.97], [10.016, 8.405, 7.684], [2.273, 7.023, 6.913], [2.165, 5.665, 6.015], [7.135, 6.6, 11.369], [5.89, 4.426, 8.379], [10.462, 2.546, 6.092], [2.137, 4.033, 8.084], [7.879, 7.685, 5.87], [3.799, 4.614, 11.866], [8.198, 4.75, 6.179], [9.816, 9.944, 7.183], [5.176, 10.099, 6.541], [4.969, 8.501, 6.763], [7.59, 0.715, 6.075], [5.319, 2.007, 11.621], [6.844, 6.23, 9.818], [8.616, 7.689, 7.307], [5.033, 3.58, 11.93], [0.946, 4.675, 11.203], [9.303, 8.811, 10.764], [2.608, 6.528, 8.438], [8.113, 4.007, 10.157], [9.007, 10.452, 5.858], [2.259, 4.038, 11.985], [3.904, 5.321, 10.413], [6.866, 0.09, 10.053], [1.663, 0.209, 11.42], [3.49, 7.952, 6.319], [4.799, 7.205, 13.242], [8.335, 7.636, 11.238], [2.027, 1.718, 9.252], [5.913, 1.4, 12.987], [8.546, 9.016, 5.106], [10.072, 4.847, 11.991], [6.987, 0.029, 8.458], [0.841, 7.789, 6.962], [8.214, 6.169, 5.336], [1.482, 3.083, 5.732], [3.463, 7.906, 10.503], [3.363, 7.258, 16.947], [6.249, 7.796, 6.025], [5.566, 3.624, 6.98], [2.878, 6.475, 9.981], [5.815, 7.252, 11.978], [3.891, 1.483, 11.168], [2.477, 4.132, 6.5], [10.492, 2.224, 7.675], [8.586, 2.721, 12.433], [5.73, 9.517, 10.516], [3.443, 10.166, 9.38], [4.019, 5.696, 13.073], [5.664, 2.043, 7.293], [4.088, 3.887, 6.352], [4.992, 8.235, 8.352], [2.688, 0.758, 10.359], [6.736, 4.058, 5.932], [1.484, 6.204, 10.806], [9.41, 3.754, 5.749], [3.562, 0.369, 21.88], [9.16, 0.298, 19.792], [2.149, 5.626, 22.365], [6.815, 5.485, 16.481], [2.45, 9.125, 20.257], [8.77, 2.127, 23.844], [8.772, 9.123, 23.846], [2.351, 5.61, 20.229], [1.034, 0.376, 22.08], [6.285, 3.877, 22.08], [0.712, 9.127, 23.892], [6.34, 5.59, 18.578], [10.066, 0.375, 23.472], [2.297, 7.23, 18.249], [2.359, 3.824, 18.288], [2.15, 9.126, 22.365], [4.855, 2.108, 19.983], [8.771, 5.627, 23.847], [2.338, 0.578, 18.212], [9.054, 3.844, 19.802], [7.614, 2.204, 20.174], [6.561, 3.509, 14.767], [7.629, 5.539, 20.197], [5.201, 0.374, 18.206], [3.632, 7.449, 19.837], [6.325, 2.083, 18.575], [8.814, 7.37, 21.887], [3.52, 9.124, 23.838], [8.814, 0.371, 21.889], [0.712, 2.127, 23.893], [8.559, 0.125, 16.46], [5.58, 7.127, 14.636], [1.021, 5.514, 18.599], [6.286, 0.378, 22.079], [3.561, 3.873, 21.882], [1.033, 3.876, 22.077], [4.814, 7.376, 23.467], [10.142, 9.089, 19.551], [7.402, 9.127, 22.372], [2.148, 2.127, 22.364], [7.669, 9.122, 20.235], [5.96, 2.126, 23.893], [4.852, 5.689, 19.917], [7.726, 3.949, 18.204], [10.201, 2.066, 20.102], [4.813, 0.375, 23.465], [10.066, 3.875, 23.471], [1.109, 2.146, 18.616], [2.374, 2.137, 20.258], [1.035, 7.375, 22.079], [6.287, 7.377, 22.082], [3.764, 3.86, 19.733], [4.814, 3.876, 23.466], [5.96, 5.625, 23.894], [7.696, 0.316, 18.398], [6.402, 9.17, 18.539], [9.116, 4.384, 15.691], [7.4, 2.127, 22.372], [3.519, 2.124, 23.835], [3.521, 5.627, 23.836], [0.714, 5.625, 23.891], [10.066, 7.375, 23.471], [5.22, 3.829, 18.156], [9.084, 7.359, 19.7], [3.563, 7.372, 21.88], [4.915, 9.03, 19.897], [10.121, 0.808, 17.811], [8.811, 3.874, 21.889], [7.401, 5.627, 22.374], [5.96, 9.128, 23.893], [3.674, 0.33, 19.696], [7.454, 2.118, 16.568], [7.482, 7.352, 18.375], [8.447, 7.319, 16.249], [4.88, 5.046, 15.261], [10.191, 5.602, 20.123], [3.046, 8.662, 16.263], [1.008, 9.227, 17.587], [1.869, 8.695, 12.236], [4.822, 7.352, 17.843], [10.39, 3.836, 18.241], [9.481, 0.765, 12.557], [6.604, 1.74, 14.596], [7.013, 9.252, 16.51], [7.699, 3.953, 16.261], [9.757, 9.18, 16.03], [10.11, 6.861, 17.918], [3.152, 5.874, 16.223], [4.909, 9.291, 15.272], [8.092, 0.736, 14.518], [5.391, 1.052, 15.425]]}, "structure_after_r2SCAN": {"cell_angstrom": [10.5, 10.5, 29.0], "elements": "O O O Si O O Si O O Si Si Si O O Si Si O Si O Si O Si Si Si O O Si O Si O O O Si Si O O Si O O Si O O Si O O O O O O O O O O Si O Si Si O O Si O O O O O O O O Si O O O O Hf Hf O O O O O O O O Hf Hf O O Hf O O O Hf O O O O Hf Hf O O O O Hf O Hf O O O Hf O Hf Hf O O O O O Hf Hf Hf O O O Hf Hf O O Hf O Hf O O O Hf O Hf O O O O Hf O Hf O O Ca Ca O O Ca Ca O O Ca V O V O O O Ca O O", "tags": "0110111100111100010000100000110111010111101111010000110011100111100010102121122122212112121111111122221112222122121112211221221112222211211222111111111111111111111", "positions_angstrom": [[9.99, 1.163, 5.303], [6.486, 1.526, 10.581], [3.742, 8.196, 13.487], [6.334, 0.602, 7.093], [10.06, 8.467, 9.344], [7.592, 5.241, 12.3], [8.575, 4.038, 11.745], [10.167, 9.244, 12.061], [8.33, 4.993, 7.796], [7.31, 4.896, 9.06], [1.121, 2.878, 8.714], [4.419, 8.93, 9.676], [8.247, 10.079, 10.678], [0.497, 3.712, 9.938], [10.016, 8.405, 7.684], [2.273, 7.023, 6.913], [2.165, 5.665, 6.015], [7.19, 6.557, 11.441], [5.89, 4.426, 8.379], [10.462, 2.546, 6.092], [2.137, 4.033, 8.084], [7.879, 7.685, 5.87], [3.818, 4.513, 11.809], [8.198, 4.75, 6.179], [9.816, 9.944, 7.183], [5.176, 10.099, 6.541], [4.969, 8.501, 6.763], [7.59, 0.715, 6.075], [5.315, 1.922, 11.646], [6.842, 6.206, 9.886], [8.616, 7.689, 7.307], [5.056, 3.494, 11.996], [0.95, 4.604, 11.206], [9.32, 8.793, 10.795], [2.608, 6.528, 8.438], [8.112, 3.975, 10.144], [9.007, 10.452, 5.858], [2.278, 3.948, 11.939], [3.916, 5.251, 10.368], [6.831, 0.042, 10.049], [1.957, -0.02, 11.403], [3.49, 7.952, 6.319], [4.831, 7.033, 13.365], [8.447, 7.536, 11.29], [1.946, 1.643, 9.258], [5.774, 1.158, 12.997], [8.546, 9.016, 5.106], [10.082, 4.726, 12.012], [6.987, 0.029, 8.458], [0.841, 7.789, 6.962], [8.214, 6.169, 5.336], [1.482, 3.083, 5.732], [3.485, 7.859, 10.516], [2.587, 6.512, 17.287], [6.249, 7.796, 6.025], [5.566, 3.624, 6.98], [2.888, 6.431, 9.984], [5.933, 7.241, 12.182], [3.942, 1.556, 10.94], [2.477, 4.132, 6.5], [10.492, 2.224, 7.675], [8.523, 2.634, 12.451], [5.677, 9.496, 10.528], [3.473, 10.139, 9.226], [4.001, 5.602, 13.001], [5.664, 2.043, 7.293], [4.088, 3.887, 6.352], [4.992, 8.235, 8.352], [2.752, 0.688, 10.274], [6.736, 4.058, 5.932], [1.5, 6.139, 10.818], [9.41, 3.754, 5.749], [2.528, -0.421, 22.308], [8.145, -0.444, 20.242], [1.116, 4.836, 22.792], [5.907, 4.734, 16.88], [1.424, 8.295, 20.623], [7.736, 1.337, 24.272], [7.738, 8.333, 24.273], [1.338, 4.863, 20.664], [0.001, -0.414, 22.507], [5.252, 3.088, 22.508], [-0.321, 8.337, 24.319], [5.347, 4.833, 18.983], [9.032, -0.414, 23.899], [1.467, 6.268, 18.507], [1.386, 3.06, 18.711], [1.117, 8.336, 22.793], [3.845, 1.302, 20.413], [7.737, 4.838, 24.274], [1.321, -0.209, 18.645], [8.049, 3.07, 20.252], [6.604, 1.424, 20.612], [5.775, 2.881, 15.067], [6.602, 4.752, 20.601], [4.188, -0.403, 18.592], [2.642, 6.666, 20.246], [5.306, 1.295, 19.019], [7.78, 6.58, 22.315], [2.487, 8.334, 24.266], [7.78, -0.418, 22.316], [-0.322, 1.337, 24.32], [7.636, -0.557, 16.89], [5.468, 6.732, 14.814], [0.011, 4.747, 19.069], [5.253, -0.412, 22.507], [2.527, 3.083, 22.309], [-0.001, 3.086, 22.504], [3.78, 6.586, 23.894], [9.13, 8.356, 20.002], [6.368, 8.337, 22.8], [1.115, 1.337, 22.792], [6.652, 8.349, 20.658], [4.926, 1.336, 24.321], [3.851, 4.932, 20.321], [6.755, 3.129, 18.611], [9.207, 1.298, 20.547], [3.78, -0.415, 23.893], [9.032, 3.086, 23.898], [0.119, 1.382, 19.054], [1.372, 1.358, 20.681], [0.002, 6.585, 22.506], [5.253, 6.588, 22.509], [2.775, 3.085, 20.166], [3.78, 3.086, 23.893], [4.927, 4.836, 24.321], [6.706, -0.414, 18.824], [5.42, 8.399, 18.972], [8.221, 3.443, 16.211], [6.367, 1.337, 22.799], [2.485, 1.334, 24.263], [2.487, 4.837, 24.264], [-0.32, 4.835, 24.319], [9.032, 6.585, 23.898], [4.256, 3.055, 18.653], [8.094, 6.612, 20.127], [2.529, 6.582, 22.308], [3.913, 8.266, 20.322], [9.117, 0.102, 18.228], [7.777, 3.084, 22.316], [6.367, 4.837, 22.801], [4.926, 8.338, 24.32], [2.662, -0.464, 20.109], [6.312, 1.344, 16.898], [6.543, 6.599, 18.764], [7.333, 6.69, 16.525], [4.388, 4.692, 15.188], [9.161, 4.837, 20.576], [2.246, 7.96, 16.706], [0.031, 8.376, 18.056], [1.838, 8.604, 12.315], [3.975, 6.625, 18.282], [9.402, 3.082, 18.71], [8.682, 0.546, 12.865], [5.875, 1.14, 14.812], [6.054, 8.608, 16.935], [6.749, 3.162, 16.729], [8.77, 8.45, 16.496], [9.216, 6.166, 18.4], [2.696, 5.295, 16.3], [4.115, 8.696, 15.72], [7.406, 0.203, 14.905], [4.497, 0.376, 15.199]]}, "run_times": ["melt and quench of 2 cells with the learned potential PET-MAD, 64 runs (163 atoms): 2,409 to 5,309 s each on 4 vCPUs (AMD EPYC, Intel Xeon).", "r²SCAN relaxation, 127 runs (163 atoms): 123 to 1,104 s each on 16 vCPUs (AMD EPYC, Intel Xeon).", "HSE06 single point, 4 runs (163 atoms): 705 to 958 s each on 16 vCPUs (AMD EPYC, Intel Xeon)."]}